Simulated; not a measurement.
{"material": "amorphous Sb₃₄Ge₁₂Se₅₄", "nominal_atomic_percent": {"Ge": 12.0, "Sb": 34.0, "Se": 54.0}, "how_its_cells_were_made": "A learned potential (a NEP) cooled 6 melts of about 100 atoms (starting temperature 1200 K) at 0.7 K/ps, under 0.3 GPa, and another, PET-MAD, annealed them. VASP, in r²SCAN+rVV10 without spin, then relaxed each glass's atoms and volume at 0 K. The melts were cooled under a load, which was chosen to bring six trial glasses near their measured densities. So fast a quench leaves more disorder than a real glass has, and the composition may really crystallise or unmix.", "cell": "Number 2 of 6. One cell's values scatter about the glass's.", "atoms_in_the_cell": {"Ge": 12, "Sb": 34, "Se": 54}, "structure": {"method": "A learned potential's quench, last relaxed in r²SCAN+rVV10 by our DFT code.", "cubic_cell_side_angstrom": 14.391, "positions_angstrom": {"Ge": [[10.39, 13.33, 4.51], [12.74, 5.98, 0.83], [1.79, 13.08, 0.11], [12.26, 9.25, 13.23], [0.64, 7.45, 12.68], [9.23, 1.12, 1.89], [0.55, 2.11, 9.56], [1.46, 12.32, 12.09], [7.19, 12.71, 2.9], [7.15, 1.33, 5.47], [8.82, 4.54, 0.85], [2.53, 13.51, 9.12]], "Sb": [[6.42, 10.5, 14.12], [5.89, 5.09, 10.24], [12.23, 3.5, 3.27], [9.11, 4.15, 10.95], [5.74, 5.29, 3.41], [13.58, 7.83, 9.16], [2.9, 5.63, 10.29], [7.33, 0.58, 9.32], [10.06, 6.0, 8.16], [1.69, 1.16, 2.73], [6.3, 3.56, 1.13], [0.42, 9.17, 5.93], [2.47, 1.19, 6.3], [7.15, 7.17, 13.35], [7.67, 7.65, 7.75], [5.22, 13.0, 13.02], [4.3, 6.6, 6.31], [4.38, 10.01, 9.54], [10.86, 9.84, 6.32], [12.11, 1.45, 6.78], [13.85, 6.48, 6.61], [3.38, 7.8, 1.56], [12.81, 12.63, 10.46], [11.21, 7.05, 5.76], [13.77, 12.02, 3.39], [7.16, 11.65, 7.55], [2.26, 4.64, 5.39], [0.04, 3.23, 12.65], [3.16, 11.38, 3.53], [8.34, 5.46, 4.69], [3.07, 3.33, 1.21], [10.89, 1.49, 10.53], [10.49, 12.24, 13.74], [7.48, 2.32, 12.49]], "Se": [[8.91, 2.56, 8.68], [11.03, 13.7, 8.83], [7.72, 13.95, 0.91], [2.98, 7.38, 12.2], [1.28, 12.31, 5.14], [13.35, 5.81, 3.28], [2.1, 11.2, 8.9], [5.53, 5.1, 13.46], [12.65, 0.11, 12.22], [14.03, 3.83, 0.7], [2.85, 7.45, 8.35], [0.16, 0.3, 0.85], [5.98, 4.98, 7.56], [8.63, 0.06, 11.59], [5.58, 1.88, 10.69], [1.56, 11.06, 1.5], [11.26, 3.65, 5.7], [0.05, 7.81, 0.54], [0.44, 14.37, 8.25], [2.19, 3.31, 7.84], [2.26, 5.57, 2.37], [8.96, 10.13, 14.24], [9.09, 9.91, 8.37], [6.23, 11.9, 9.98], [11.16, 7.51, 9.97], [4.28, 14.3, 7.7], [12.71, 3.01, 8.87], [5.89, 13.83, 4.49], [10.97, 10.98, 11.49], [2.65, 0.01, 11.28], [12.54, 11.17, 0.44], [13.01, 10.15, 7.88], [9.87, 5.8, 2.59], [9.34, 0.23, 6.17], [5.92, 7.46, 2.06], [13.82, 5.64, 11.66], [2.62, 3.22, 13.03], [12.39, 12.78, 5.59], [3.96, 13.92, 0.77], [9.47, 5.85, 13.31], [11.22, 0.12, 2.62], [13.25, 9.46, 3.9], [6.72, 7.6, 10.77], [2.84, 8.76, 4.0], [4.03, 2.78, 4.76], [14.32, 9.54, 11.83], [7.85, 8.0, 5.14], [14.32, 2.17, 4.36], [9.05, 11.51, 3.81], [5.24, 10.06, 6.96], [3.6, 11.04, 12.47], [6.04, 10.74, 2.29], [8.08, 2.49, 3.44], [10.11, 2.55, 0.21]]}}, "density": {"method": "The volume that VASP's r²SCAN+rVV10 gave after the learned potential's quench.", "known_error": "It was about 4% under the measured density in 32 chalcogenide glasses and films.", "g_per_cm3": 5.17}, "thermal_conductivity": {"method": "Calculated by the harmonic theory of Allen and Feldman, in r²SCAN+rVV10 without spin, by our plane-wave PAW DFT code. That relaxed the cell's atoms again at its volume, to 0.003 eV/Å, and found its force constants by perturbation theory, at 300 eV and Γ. They were interpolated to 4×4×4 wavevectors. The long-ranged forces of the Born charges are left out in this cell, where the filled and empty levels at that k-point, which may be a defect's, lie within 0.5 eV, and the levels there are smeared by 0.05 eV. A mode's diffusivity sums its couplings to the others by the heat flux, and we gave that sum's delta function a Gaussian's standard deviation of 0.35 meV, which is four spacings of the lower half of the modes. The modes have Bose–Einstein statistics, and the structure is frozen at every temperature. Anharmonicity, the long free paths of sound waves, any electrons' heat and a film's interfaces are left out.", "known_error": "It usually reads low, and it failed its check on changes. For about 35 chalcogenide glasses and films at room temperature, it gave a median of about 0.75 of the measured value, and 0.6 to 1.15 for eight in ten. Most bulk selenides read about 0.7, as did Ge₂Sb₂Te₅, the best-measured film, while one laboratory's films and two Te-rich glasses mostly read high. It followed the changes among bulk Ge–Ga–Se glasses, but among like tellurides it did worse than assuming none. Other temperatures are unchecked, and many such glasses soften or crystallise below 600 K.", "at_300_k_w_per_m_k": 0.159, "along_x_y_and_z_at_300_k_w_per_m_k": [0.16, 0.148, 0.17], "by_temperature_w_per_m_k": {"100 K": 0.145, "150 K": 0.153, "200 K": 0.157, "250 K": 0.158, "300 K": 0.159, "400 K": 0.16, "500 K": 0.161, "600 K": 0.161}}, "run_times": ["r²SCAN+rVV10 relaxation, perturbation theory and Allen–Feldman sums in our DFT code (100 atoms): 1,022 s on 16 vCPUs (AMD EPYC)."]}